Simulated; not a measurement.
{"series": "The residual resistivity of RhAl (CsCl type) with Ti on sites of Al", "what_changes": "their number", "about": "These values are gathered from the members' own records, and the series may have further members that aren't given here. A pair of members is compared in the methods that have both. The methods disagree on it if two put it in opposite orders, each by more than any stated margin, and it's otherwise too close to tell if one is within that margin. Signs are counted likewise. A percentage is null where the mean size is within the margin. Agreement between methods doesn't show that they're right.", "quantities": [{"quantity": "the residual resistivity, in µΩ·cm", "methods_and_checks": ["The Kubo–Greenwood formula on plane-wave DFT in VASP, with our own extrapolation from an added scattering rate η to none, in three random supercells of about 200 sites, with their atoms at rest after relaxations by a learned potential and then PBEsol. The cells' scatter leaves a value unsure by several per cent or more, in all the methods alike, so close members' order is unsure. We didn't calculate whether a crystal would hold so much disorder. We compared about 680 of our results with about 3 defects for each 100 sites, in PBEsol, with the dilute limit by another method and program, which they needn't match exactly. In hosts with ample carriers, about 530 defects with no spin gave a median of 0.99 times that limit, with four fifths between 0.78 and 1.22 times, and all between 0.3 and 2.5. Another 70 weak scatterers, whose limit is under 5 µΩ·cm, gave 0.8 to 2.3 times, and 34 that were run with spin 0.2 to 1.9. In semimetals and other hosts with few carriers, 46 gave 0.1 to 3.3 times. That leaves out the cases that we call unresolved and ten whose guests lay in another place, and no larger amount was compared. The functionals share these errors, so their spread is no bound on them. This method narrowly passed its lab check on crystals. r²SCAN (or PBEsol, for three with moments) was off by a factor of 1.32 on average, where our limit for passing is 1.35, against the measured residual resistivities of 21 crystals with 2 to 26% of vacancies or solutes. It gave 0.6 to 1.3 times the measured value, but 3.5 times for one nitride whose perfect crystal is unstable. It put in the right order all ten pairs that differ only in amount, and whose measured values differ by over 20%. None had interstitials or exchanged atoms, and none was of NiAl, TiN, Ru, Mo, Rh or Ir."], "members": [{"member": "2.8 for each 100 of all its sites, which is 6% of its Al sites", "note": "In r²SCAN, PBEsol and LDA a higher range of η moves the value by over 20%.", "r²SCAN": 39.6, "PBEsol": 40.2, "LDA": 40.7}, {"member": "6.1 for each 100 of all its sites, which is 12% of its Al sites", "note": "In r²SCAN, PBEsol and LDA a higher range of η moves the value by over 20%.", "r²SCAN": 72.6, "PBEsol": 75.5, "LDA": 77.0}, {"member": "11.8 for each 100 of all its sites, which is 24% of its Al sites", "r²SCAN": 92.2, "PBEsol": 94.9, "LDA": 96.7}], "agreement": {"margin": 2.0, "all methods": {"on_each_member's_sign": {"agree": 3, "disagree": 0}, "on_each_pair's_order": {"agree": 3, "disagree": 0}}, "PBEsol against r²SCAN": {"on_each_member's_sign": {"agree": 3, "disagree": 0}, "on_each_pair's_order": {"agree": 3, "disagree": 0}, "mean_difference": 2.07, "mean_absolute_difference_as_percent_of_the_mean_size": 3.0, "mean_absolute_difference_in_changes_between_members_as_percent_of_their_mean_size": 4.4}, "LDA against r²SCAN": {"on_each_member's_sign": {"agree": 3, "disagree": 0}, "on_each_pair's_order": {"agree": 3, "disagree": 0}, "mean_difference": 3.33, "mean_absolute_difference_as_percent_of_the_mean_size": 4.9, "mean_absolute_difference_in_changes_between_members_as_percent_of_their_mean_size": 6.5}}}]}